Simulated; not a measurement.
{"series": "on α-cristobalite SiO₂(101) with 4.9 single silanols per nm²: first SnMe(NMe₂)₃ binds at O–H and loses NMe₂ as HNMe₂; and in this step an H atom takes the grafted group's L, as HL", "what_changes": "which ligand L reacts", "about": "These values are gathered from the members' own records, and the series may have further members that aren't given here. A pair of members is compared in the methods that have both. The methods disagree on it if two put it in opposite orders, each by more than any stated margin, and it's otherwise too close to tell if one is within that margin. Signs are counted likewise. A percentage is null where the mean size is within the margin. Agreement between methods doesn't show that they're right.", "quantities": [{"quantity": "the saddle's energy from the gas, in eV", "methods_and_checks": [{"for": ["Me"], "about": "Plane-wave PAW DFT on slabs in VASP 6.6.1, with no zero-point terms. A learned potential proposed the structures, r²SCAN+rVV10 converged them, and any other method is a single point on those. This sort of step hasn't been checked against measurements. Where 17 of our saddles' energies from the gas were set against experiments, mostly for small molecules on silicon and metals, r²SCAN+rVV10 was off by 0.38 eV on average (70% of their mean size), and too low in 16. On the same structures the error was 0.30 eV (55%) in rev-vdW-DF2, 0.28 eV (51%) in RPBE. These checks, and any counts of repeated searches, are from calculations in our DFT code, another code. On our DFT code's structures for 81 cases, VASP's barriers and energies differed from that code's by a mean 0.016 eV in r²SCAN+rVV10 (1.4% of their mean size), by 0.009 eV or less in HSE06-D3(BJ) and RPBE (under 1%), and by 0.031 eV in rev-vdW-DF2 (3%). In the 38 quickest of 64 cases that were repeated whole, r²SCAN+rVV10's values differed by a median 0.013 eV (1%). But three of those searches ended with another path or site, and had values up to fourfold, or 1.5 eV, apart. RPBE has no dispersion term, so can put a state that dispersion binds, as it does a large adsorbed molecule, far too high. The methods' agreement is therefore also counted without it. A value “on a cluster” is a hybrid's on the slab, corrected to the named method on a cluster that is cut from it, and so isn't independent of that hybrid's."}, {"for": ["NMe₂"], "about": "Plane-wave PAW DFT on slabs in VASP 6.6.1, with no zero-point terms. A learned potential proposed the structures, r²SCAN+rVV10 converged them, and any other method is a single point on those. This sort of step hasn't been checked against measurements. Where 17 of our saddles' energies from the gas were set against experiments, mostly for small molecules on silicon and metals, r²SCAN+rVV10 was off by 0.38 eV on average (70% of their mean size), and too low in 16. On the same structures the error was 0.30 eV (55%) in rev-vdW-DF2, 0.28 eV (51%) in RPBE. These checks, and any counts of repeated searches, are from calculations in our DFT code, another code. On our DFT code's structures for 81 cases, VASP's barriers and energies differed from that code's by a mean 0.016 eV in r²SCAN+rVV10 (1.4% of their mean size), by 0.009 eV or less in HSE06-D3(BJ) and RPBE (under 1%), and by 0.031 eV in rev-vdW-DF2 (3%). In the 38 quickest of 64 cases that were repeated whole, r²SCAN+rVV10's values differed by a median 0.013 eV (1%). But three of those searches ended with another path or site, and had values up to fourfold, or 1.5 eV, apart. RPBE has no dispersion term, so can put a state that dispersion binds, as it does a large adsorbed molecule, far too high. The methods' agreement is therefore also counted without it."}], "members": [{"member": "Me", "note": "Its radical was aimed by rule.", "r²SCAN+rVV10": 0.24, "CCSD(T) on a cluster": 0.59, "HSE06-D3(BJ)": 0.44, "rev-vdW-DF2": 0.13, "RPBE": 0.41, "ωB97M-V on a cluster": 0.63}, {"member": "NMe₂", "note": "Its own record lists a doubt.", "r²SCAN+rVV10": -0.81, "HSE06-D3(BJ)": -0.58, "rev-vdW-DF2": -0.76, "RPBE": -0.49}], "agreement": {"margin": 0.03, "all methods but CCSD(T) on a cluster and RPBE and ωB97M-V on a cluster": {"on_each_member's_sign": {"agree": 2, "disagree": 0}, "on_each_pair's_order": {"agree": 1, "disagree": 0}}, "all methods": {"on_each_member's_sign": {"agree": 2, "disagree": 0}, "on_each_pair's_order": {"agree": 1, "disagree": 0}}, "HSE06-D3(BJ) against r²SCAN+rVV10": {"on_each_member's_sign": {"agree": 2, "disagree": 0}, "on_each_pair's_order": {"agree": 1, "disagree": 0}, "mean_difference": 0.215, "mean_absolute_difference_as_percent_of_the_mean_size": 41.0, "mean_absolute_difference_in_changes_between_members_as_percent_of_their_mean_size": 2.9}, "rev-vdW-DF2 against r²SCAN+rVV10": {"on_each_member's_sign": {"agree": 2, "disagree": 0}, "on_each_pair's_order": {"agree": 1, "disagree": 0}, "mean_difference": -0.03, "mean_absolute_difference_as_percent_of_the_mean_size": 15.2, "mean_absolute_difference_in_changes_between_members_as_percent_of_their_mean_size": 15.2}, "RPBE against r²SCAN+rVV10": {"on_each_member's_sign": {"agree": 2, "disagree": 0}, "on_each_pair's_order": {"agree": 1, "disagree": 0}, "mean_difference": 0.245, "mean_absolute_difference_as_percent_of_the_mean_size": 46.7, "mean_absolute_difference_in_changes_between_members_as_percent_of_their_mean_size": 14.3}}}, {"quantity": "the adsorption energy, in eV", "methods_and_checks": [{"for": ["Me"], "about": "Plane-wave PAW DFT on slabs in VASP 6.6.1, with no zero-point terms. A learned potential proposed the structures, r²SCAN+rVV10 converged them, and any other method is a single point on those. This sort of step hasn't been checked against measurements. Where 17 of our saddles' energies from the gas were set against experiments, mostly for small molecules on silicon and metals, r²SCAN+rVV10 was off by 0.38 eV on average (70% of their mean size), and too low in 16. On the same structures the error was 0.30 eV (55%) in rev-vdW-DF2, 0.28 eV (51%) in RPBE. These checks, and any counts of repeated searches, are from calculations in our DFT code, another code. On our DFT code's structures for 81 cases, VASP's barriers and energies differed from that code's by a mean 0.016 eV in r²SCAN+rVV10 (1.4% of their mean size), by 0.009 eV or less in HSE06-D3(BJ) and RPBE (under 1%), and by 0.031 eV in rev-vdW-DF2 (3%). In the 38 quickest of 64 cases that were repeated whole, r²SCAN+rVV10's values differed by a median 0.013 eV (1%). But three of those searches ended with another path or site, and had values up to fourfold, or 1.5 eV, apart. RPBE has no dispersion term, so can put a state that dispersion binds, as it does a large adsorbed molecule, far too high. The methods' agreement is therefore also counted without it. A value “on a cluster” is a hybrid's on the slab, corrected to the named method on a cluster that is cut from it, and so isn't independent of that hybrid's."}, {"for": ["NMe₂"], "about": "Plane-wave PAW DFT on slabs in VASP 6.6.1, with no zero-point terms. A learned potential proposed the structures, r²SCAN+rVV10 converged them, and any other method is a single point on those. This sort of step hasn't been checked against measurements. Where 17 of our saddles' energies from the gas were set against experiments, mostly for small molecules on silicon and metals, r²SCAN+rVV10 was off by 0.38 eV on average (70% of their mean size), and too low in 16. On the same structures the error was 0.30 eV (55%) in rev-vdW-DF2, 0.28 eV (51%) in RPBE. These checks, and any counts of repeated searches, are from calculations in our DFT code, another code. On our DFT code's structures for 81 cases, VASP's barriers and energies differed from that code's by a mean 0.016 eV in r²SCAN+rVV10 (1.4% of their mean size), by 0.009 eV or less in HSE06-D3(BJ) and RPBE (under 1%), and by 0.031 eV in rev-vdW-DF2 (3%). In the 38 quickest of 64 cases that were repeated whole, r²SCAN+rVV10's values differed by a median 0.013 eV (1%). But three of those searches ended with another path or site, and had values up to fourfold, or 1.5 eV, apart. RPBE has no dispersion term, so can put a state that dispersion binds, as it does a large adsorbed molecule, far too high. The methods' agreement is therefore also counted without it."}], "members": [{"member": "Me", "note": "Its radical was aimed by rule.", "r²SCAN+rVV10": -0.06, "CCSD(T) on a cluster": -0.03, "HSE06-D3(BJ)": -0.04, "rev-vdW-DF2": -0.07, "RPBE": 0.04, "ωB97M-V on a cluster": -0.02}, {"member": "NMe₂", "note": "Its own record lists a doubt. In its adsorbed state the surface is already a radical, so the gas has begun to react.", "r²SCAN+rVV10": -1.01, "HSE06-D3(BJ)": -0.86, "rev-vdW-DF2": -0.94, "RPBE": -0.73}], "agreement": {"margin": 0.03, "all methods but CCSD(T) on a cluster and RPBE and ωB97M-V on a cluster": {"on_each_member's_sign": {"agree": 2, "disagree": 0}, "on_each_pair's_order": {"agree": 1, "disagree": 0}}, "all methods": {"on_each_member's_sign": {"agree": 1, "disagree": 1}, "on_each_pair's_order": {"agree": 1, "disagree": 0}}, "HSE06-D3(BJ) against r²SCAN+rVV10": {"on_each_member's_sign": {"agree": 2, "disagree": 0}, "on_each_pair's_order": {"agree": 1, "disagree": 0}, "mean_difference": 0.085, "mean_absolute_difference_as_percent_of_the_mean_size": 15.9, "mean_absolute_difference_in_changes_between_members_as_percent_of_their_mean_size": 13.7}, "rev-vdW-DF2 against r²SCAN+rVV10": {"on_each_member's_sign": {"agree": 2, "disagree": 0}, "on_each_pair's_order": {"agree": 1, "disagree": 0}, "mean_difference": 0.03, "mean_absolute_difference_as_percent_of_the_mean_size": 7.5, "mean_absolute_difference_in_changes_between_members_as_percent_of_their_mean_size": 8.4}, "RPBE against r²SCAN+rVV10": {"on_each_member's_sign": {"agree": 1, "disagree": 1}, "on_each_pair's_order": {"agree": 1, "disagree": 0}, "mean_difference": 0.19, "mean_absolute_difference_as_percent_of_the_mean_size": 35.5, "mean_absolute_difference_in_changes_between_members_as_percent_of_their_mean_size": 18.9}}}, {"quantity": "the reaction energy, in eV", "methods_and_checks": [{"for": ["Me"], "about": "Plane-wave PAW DFT on slabs in VASP 6.6.1, with no zero-point terms. A learned potential proposed the structures, r²SCAN+rVV10 converged them, and any other method is a single point on those. This sort of step hasn't been checked against measurements. Where 17 of our saddles' energies from the gas were set against experiments, mostly for small molecules on silicon and metals, r²SCAN+rVV10 was off by 0.38 eV on average (70% of their mean size), and too low in 16. On the same structures the error was 0.30 eV (55%) in rev-vdW-DF2, 0.28 eV (51%) in RPBE. These checks, and any counts of repeated searches, are from calculations in our DFT code, another code. On our DFT code's structures for 81 cases, VASP's barriers and energies differed from that code's by a mean 0.016 eV in r²SCAN+rVV10 (1.4% of their mean size), by 0.009 eV or less in HSE06-D3(BJ) and RPBE (under 1%), and by 0.031 eV in rev-vdW-DF2 (3%). In the 38 quickest of 64 cases that were repeated whole, r²SCAN+rVV10's values differed by a median 0.013 eV (1%). But three of those searches ended with another path or site, and had values up to fourfold, or 1.5 eV, apart. RPBE has no dispersion term, so can put a state that dispersion binds, as it does a large adsorbed molecule, far too high. The methods' agreement is therefore also counted without it. A value “on a cluster” is a hybrid's on the slab, corrected to the named method on a cluster that is cut from it, and so isn't independent of that hybrid's."}, {"for": ["NMe₂"], "about": "Plane-wave PAW DFT on slabs in VASP 6.6.1, with no zero-point terms. A learned potential proposed the structures, r²SCAN+rVV10 converged them, and any other method is a single point on those. This sort of step hasn't been checked against measurements. Where 17 of our saddles' energies from the gas were set against experiments, mostly for small molecules on silicon and metals, r²SCAN+rVV10 was off by 0.38 eV on average (70% of their mean size), and too low in 16. On the same structures the error was 0.30 eV (55%) in rev-vdW-DF2, 0.28 eV (51%) in RPBE. These checks, and any counts of repeated searches, are from calculations in our DFT code, another code. On our DFT code's structures for 81 cases, VASP's barriers and energies differed from that code's by a mean 0.016 eV in r²SCAN+rVV10 (1.4% of their mean size), by 0.009 eV or less in HSE06-D3(BJ) and RPBE (under 1%), and by 0.031 eV in rev-vdW-DF2 (3%). In the 38 quickest of 64 cases that were repeated whole, r²SCAN+rVV10's values differed by a median 0.013 eV (1%). But three of those searches ended with another path or site, and had values up to fourfold, or 1.5 eV, apart. RPBE has no dispersion term, so can put a state that dispersion binds, as it does a large adsorbed molecule, far too high. The methods' agreement is therefore also counted without it."}], "members": [{"member": "Me", "note": "Its radical was aimed by rule.", "r²SCAN+rVV10": -2.11, "HSE06-D3(BJ)": -1.86, "rev-vdW-DF2": -2.33, "RPBE": -2.5}, {"member": "NMe₂", "note": "Its own record lists a doubt.", "r²SCAN+rVV10": -1.53, "HSE06-D3(BJ)": -1.47, "rev-vdW-DF2": -1.71, "RPBE": -2.19}], "agreement": {"margin": 0.03, "all methods but RPBE": {"on_each_member's_sign": {"agree": 2, "disagree": 0}, "on_each_pair's_order": {"agree": 1, "disagree": 0}}, "all methods": {"on_each_member's_sign": {"agree": 2, "disagree": 0}, "on_each_pair's_order": {"agree": 1, "disagree": 0}}, "HSE06-D3(BJ) against r²SCAN+rVV10": {"on_each_member's_sign": {"agree": 2, "disagree": 0}, "on_each_pair's_order": {"agree": 1, "disagree": 0}, "mean_difference": 0.155, "mean_absolute_difference_as_percent_of_the_mean_size": 8.5, "mean_absolute_difference_in_changes_between_members_as_percent_of_their_mean_size": 32.8}, "rev-vdW-DF2 against r²SCAN+rVV10": {"on_each_member's_sign": {"agree": 2, "disagree": 0}, "on_each_pair's_order": {"agree": 1, "disagree": 0}, "mean_difference": -0.2, "mean_absolute_difference_as_percent_of_the_mean_size": 11.0, "mean_absolute_difference_in_changes_between_members_as_percent_of_their_mean_size": 6.9}, "RPBE against r²SCAN+rVV10": {"on_each_member's_sign": {"agree": 2, "disagree": 0}, "on_each_pair's_order": {"agree": 1, "disagree": 0}, "mean_difference": -0.525, "mean_absolute_difference_as_percent_of_the_mean_size": 28.8, "mean_absolute_difference_in_changes_between_members_as_percent_of_their_mean_size": 46.6}}}]}